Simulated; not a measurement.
{"formula": "CuNi3O4", "space_group": "Cmmm", "property": "relaxed structure and formation energy", "method": {"name": "r²SCAN+U (U = 2.4 eV on Ni)", "program": "dft", "known_error": "On oxides and halides with a U in our tests, it missed measured formation enthalpies by 0.03 eV per atom and volumes by 1% on average. Its competing phases and elements may have used any of our builds. Put on one zero, their energies agreed within 0.13 meV per atom in nine of ten, but about one magnetic run in fifty ended in another state."}, "notes": ["A learned potential took the relaxation's first steps, and DFT finished it. No distortion of lower symmetry was looked for, except any that an order of spins or orbitals brings, so the crystal may be unstable against one.", "The hull is built from a list of measured and predicted phases of these elements, in the same method. Most of those were relaxed by a learned potential and then loosely by DFT, which in a few left the potential's cell as it was.", "The energies of the metals with a U, and of O₂, F₂ and Cl₂, each have a shift that is fitted to measured formation enthalpies.", "A label such as Ni1 counts that element's sites, in the structure's order.", "The formation energy is relative to fcc Cu, Ni's fitted energy and O₂'s fitted energy.", "The relaxed crystal is itself among the listed phases, one from the Materials Project.", "r²SCAN binds monovalent Cu in oxides too weakly against divalent Cu and the metal, by about 0.1 eV for each Cu atom in our test against measurement. So it makes Cu₂O unstable against CuO and Cu, though the real one is stable.", "Its gap is called direct or indirect in the zone of the magnetic cell, which is twice as large as the crystal's primitive cell and folds its bands.", "r²SCAN+U can choose the wrong magnetic order, or give one to a crystal that really has none."], "caution": "Some of these results are doubtful; see the notes after them.", "values": {"formation_energy_eV_per_atom": -1.089, "energy_above_hull_meV_per_atom": 48, "band_gap_eV": 0.5, "gap_is_direct": false, "least_direct_gap_eV": 0.92, "density_g_per_cm3": 6.79, "volume_Å3_per_atom": 9.28, "magnetic_order": "antiferromagnetic", "kind_of_order_is_decided_in_this_method": false, "net_moment_μB_per_formula_unit": 0.0, "dimensions_of_bonding": 3, "is_polar": false, "nearest_neighbours_Å": {"Cu–O": 2.0, "Ni–O": 2.0}, "neighbours": {"Cu": "6 O (4 at 2.00 and 2 at 2.39 Å) [CuO₆ octahedron, uneven bonds, angles 87 to 93°]", "Ni1": "6 O (2 at 2.00 and 4 at 2.11 Å) [NiO₆ octahedron, angles 87 to 93°]", "Ni2": "6 O (4 at 2.06 and 2 at 2.20 Å) [NiO₆ octahedron, angles 86 to 94°]", "O1": "2 Cu at 2.00 Å and 4 Ni (2 at 2.11 and 2 at 2.20 Å)", "O2": "5 Ni (1 at 2.00 and 4 at 2.06 Å) and 1 Cu at 2.39 Å"}, "shortest_distances_of_other_pairs_Å": {"Cu–Cu": 2.9, "Ni–Ni": 2.9, "Cu–Ni": 2.91}, "lowest_mixture_of_other_formulas": [{"formula": "NiO", "space_group": "Fm-3m", "share_of_atoms": 0.75, "formation_energy_eV_per_atom": -1.234, "structure_is_from": "the Materials Project"}, {"formula": "CuO", "space_group": "C2/c", "share_of_atoms": 0.25, "formation_energy_eV_per_atom": -0.845, "structure_is_from": "the Materials Project"}], "energy_above_that_mixture_meV_per_atom": 48}, "structure": {"cell": {"a": 5.825, "b": 8.785, "c": 2.901}, "sites": [["Cu", "2a", 0, 0, 0], ["Ni", "2b", 0.5, 0, 0], ["Ni", "4f", 0.25, 0.25, 0.5], ["O", "4h", 0.236, 0, 0.5], ["O", "4i", 0, 0.2718, 0]], "relaxed_in": "r²SCAN+U (U = 2.4 eV on Ni)", "before_relaxation": {"source": "a calculated one from the Materials Project", "space_group": "Cmmm", "cell": {"a": 5.863, "b": 8.874, "c": 2.932}, "sites": [["Cu", "2a", 0, 0, 0], ["Ni", "2b", 0.5, 0, 0], ["Ni", "4f", 0.25, 0.25, 0.5], ["O", "4h", 0.2366, 0, 0.5], ["O", "4i", 0, 0.2724, 0]]}}, "notes_on_the_results": {"notes": ["Through its 6 O, Cu shares edges with 2 Cu and 10 Ni, and corners with 6 Ni. Through its 6 O, Ni1 shares edges with 2 Cu and 10 Ni, and corners with 6 Cu. Through its 6 O, Ni2 shares edges with 4 Cu and 8 Ni, and corners with 6 Ni (Ni–O–Ni 169 to 176°).", "Another structure of this formula, one from the Materials Project in space group R-3m, lies 26 meV per atom above the crystal.", "The magnetic order is undecided, since the lowest states are too close to rank with confidence.", "The gap depends on the order: in r²SCAN+U and on the same k-points, another state, with a net moment of 1.0 μB per formula unit, has a gap that is 0.07 eV narrower.", "Occupations of the d shells' natural orbitals, out of 1 for each spin, with U = 2.4 eV on Ni: Ni1, majority 1.00 × 3, 0.98 × 2 and minority 1.00 × 3, 0.18, 0.14; Ni2, majority 1.00 × 3, 0.99 × 2 and minority 1.00 × 3, 0.17, 0.14.", "The crystal has moments on Cu, which has no U, and in our tests on such compounds the gap in r²SCAN+U was typically a third of HSE06's."]}, "run_times": {"relaxation_and_ground_state": ["The learned potential PET-OMat, first guess at the structure, which DFT may not use (8 atoms): 10 s on 4 vCPUs (AMD EPYC).", "r²SCAN+U single point, 7 runs (spin-polarised): from 10 s (8 atoms, 120 k-points) to 40 s (16 atoms, 120 k-points, light settings) on 4 vCPUs (AMD EPYC), summing to 3.1 min.", "r²SCAN+U single point, 2 runs (16 atoms, 5×5×5 k-mesh, spin-polarised, light settings): 10 to 12 s each on 16 vCPUs (AMD EPYC).", "r²SCAN+U relaxation, 3 runs (spin-polarised): from 7 s (8 atoms, 250 k-points, 7 steps) to 13 s (8 atoms, 250 k-points, 6 steps) on 16 vCPUs (AMD EPYC), summing to 32 s.", "r²SCAN+U single point, 12 runs: from 6 s (8 atoms, 250 k-points, spin-polarised, light settings) to 26 s (16 atoms, 120 k-points, spin-polarised, light settings) on 4 vCPUs (AMD EPYC), summing to 2.5 min.", "r²SCAN+U single point, 2 runs (spin-polarised): 7 s (8 atoms, 600 k-points) and 12 s (16 atoms, 300 k-points) on 16 vCPUs (AMD EPYC).", "r²SCAN+U single point with band energies, 3 runs (16 atoms, 300 k-points, spin-polarised): from 14 s (bands at 26 k-points) to 29 s (bands at 240 k-points) on 16 vCPUs (AMD EPYC), summing to 59 s.", "Together these used 58 vCPU-minutes."]}}